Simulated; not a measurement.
{"series": "XPS lines: OH on the dangling bonds in a stack of SiO₂ on Si(110)", "what_changes": "the site. The atom with the hole differs too, as each member says", "about": "These values are gathered from the members' own records, and the series may have further members that aren't given here. A pair of members is compared in the methods that have both. The methods disagree on it if two put it in opposite orders, each by more than any stated margin, and it's otherwise too close to tell if one is within that margin. Signs are counted likewise. A percentage is null where the mean size is within the margin. Agreement between methods doesn't show that they're right.", "quantities": [{"quantity": "the change that the defect makes in an atom's O 1s binding energy, in eV, with the defect in charge 0", "methods_and_checks": ["XPS binding energies by ΔSCF in VASP 6.6.1, with plane waves to 420 eV and PAW potentials, in the screened hybrid HSE06, the meta-GGA r²SCAN and the GGA PBEsol, each self-consistent. A binding energy is the total energy with one core electron taken from one atom, less the ground state's, with the atoms held. The valence electrons relax about the hole. The hole is spherical and has no spin, and the other core electrons are frozen, so there are no multiplets, spin–orbit splittings, satellites or widths. The structures were relaxed beforehand in our DFT code's HSE06. The runs have the one k-point (¼, ¼, ¼). The electron leaves the cell, and the hole's periodic images are removed by this study's own solution of Komsa and Pasquarello's model, with the layers' calculated optical permittivities. That leaves a lone hole at its nearest interface, with the thick layer on each side going on for ever, and with any layer of under 8.5 Å between them as it is. No layer has free carriers. The defect has the lowest form that a search found near its site, from starts that were built by rule or proposed by learned potentials. It's named as it was built, and its bonds show what it became. Only a few of the added and near atoms have a hole. Most near ones were picked for a bond to an added atom or for the largest change of their potential in our DFT code, so they aren't typical. Each charge has the spin that a search for lower electronic states found in our DFT code, and keeps it with the hole. Of the charges that stayed at the defect, those given are up to three that HSE06 has lowest as the Fermi level crosses the gap of Si, with the one at its top, and the neutral one of a bare O vacancy. None under −4 was tried, and those over +4 only for some impurities and added protons. The defect's own images are removed by that model too, with static permittivities, and its cell is lined up with the clean stack at the far atoms. Each binding energy is calculated as a difference from the same line in a gas, and put on an absolute scale by the measured O 1s at 539.9 eV in H₂O (as given in Huang, J. Chem. Theory Comput., 20, 7990, 2024). A shift uses no measured value. The valence edge of Si is its bulk's, at the layer's middle in the clean stack, in each functional's own bands, and a crystal's includes spin–orbit coupling. Its distance from this cell's last filled level is our DFT code's, with r²SCAN's for PBEsol. A measurement from the Fermi level is higher by that level's height over the edge. Against measurements, this study's HSE06 values (r²SCAN's at metals) were off on average by 0.32 eV (28.4%) in 55 shifts of atoms at interfaces or defects (with the right sign in 50 of the 51 of 0.3 eV or more), 0.33 eV (12.1%) in 16 shifts between layers (with the right sign in 16 of the 16 of 0.3 eV or more) and 0.42 eV (42% of a typical shift of 1 eV) in 38 lines counted from another element's or from a metal's Fermi level. Our marks are 25% with nine right signs in ten for each of the first two groups, and 0.5 eV for the third. By those, the first misses. Without GeO₂'s values, whose miss led us to change Ge's PAW file, the first group was 0.29 eV (26.6%) off, and the first misses. 49 more measured values have no calculated one. A measured peak's assignment to a bonding is itself often inferred, and some were measured on another shell, as Ga's and Ge's 3d. Of the shifts in the first two groups, O's 12 were 0.50 eV (32.1%) off. As a test of the frozen core, HSE06's shifts between gas molecules were set against all-electron ΔSCF in PySCF: O 1s was, on average over 15 shifts, 0.02 eV (1%) off. Each value is one atom's, in one small model, and atoms of one bonding differ by a few tenths of an eV in a glass. The core is frozen but for the hole."], "members": [{"member": "a dangling bond on Si, backed by three O, with OH (built at H127), 4.5 Å into the amorphous SiO₂ from interface 2: O164, 2.7 Å from the defect's centre, with bonds to two Si", "HSE06": 0.36, "r²SCAN": 0.36, "PBEsol": 0.37}, {"member": "a dangling bond on Si, backed by two O and one Si, with OH (built at H123), 1.6 Å into the amorphous SiO₂ from interface 1: O205, 2.9 Å from the defect's centre, with bonds to two Si", "HSE06": 0.19, "r²SCAN": 0.2, "PBEsol": 0.19}], "agreement": {"margin": 0.1, "all methods": {"on_each_member's_sign": {"agree": 2, "disagree": 0}, "on_each_pair's_order": {"agree": 1, "disagree": 0}}, "r²SCAN against HSE06": {"on_each_member's_sign": {"agree": 2, "disagree": 0}, "on_each_pair's_order": {"agree": 1, "disagree": 0}, "mean_difference": 0.005, "mean_absolute_difference_as_percent_of_the_mean_size": 1.8, "mean_absolute_difference_in_changes_between_members_as_percent_of_their_mean_size": 5.9}, "PBEsol against HSE06": {"on_each_member's_sign": {"agree": 2, "disagree": 0}, "on_each_pair's_order": {"agree": 1, "disagree": 0}, "mean_difference": 0.005, "mean_absolute_difference_as_percent_of_the_mean_size": 1.8, "mean_absolute_difference_in_changes_between_members_as_percent_of_their_mean_size": 5.9}}}, {"quantity": "the added atom's O 1s binding energy from the valence edge of Si, in eV, with the defect in charge 0", "methods_and_checks": ["XPS binding energies by ΔSCF in VASP 6.6.1, with plane waves to 420 eV and PAW potentials, in the screened hybrid HSE06, the meta-GGA r²SCAN and the GGA PBEsol, each self-consistent. A binding energy is the total energy with one core electron taken from one atom, less the ground state's, with the atoms held. The valence electrons relax about the hole. The hole is spherical and has no spin, and the other core electrons are frozen, so there are no multiplets, spin–orbit splittings, satellites or widths. The structures were relaxed beforehand in our DFT code's HSE06. The runs have the one k-point (¼, ¼, ¼). The electron leaves the cell, and the hole's periodic images are removed by this study's own solution of Komsa and Pasquarello's model, with the layers' calculated optical permittivities. That leaves a lone hole at its nearest interface, with the thick layer on each side going on for ever, and with any layer of under 8.5 Å between them as it is. No layer has free carriers. The defect has the lowest form that a search found near its site, from starts that were built by rule or proposed by learned potentials. It's named as it was built, and its bonds show what it became. Only a few of the added and near atoms have a hole. Most near ones were picked for a bond to an added atom or for the largest change of their potential in our DFT code, so they aren't typical. Each charge has the spin that a search for lower electronic states found in our DFT code, and keeps it with the hole. Of the charges that stayed at the defect, those given are up to three that HSE06 has lowest as the Fermi level crosses the gap of Si, with the one at its top, and the neutral one of a bare O vacancy. None under −4 was tried, and those over +4 only for some impurities and added protons. The defect's own images are removed by that model too, with static permittivities, and its cell is lined up with the clean stack at the far atoms. Each binding energy is calculated as a difference from the same line in a gas, and put on an absolute scale by the measured O 1s at 539.9 eV in H₂O (as given in Huang, J. Chem. Theory Comput., 20, 7990, 2024). A shift uses no measured value. The valence edge of Si is its bulk's, at the layer's middle in the clean stack, in each functional's own bands, and a crystal's includes spin–orbit coupling. Its distance from this cell's last filled level is our DFT code's, with r²SCAN's for PBEsol. A measurement from the Fermi level is higher by that level's height over the edge. Against measurements, this study's HSE06 values (r²SCAN's at metals) were off on average by 0.32 eV (28.4%) in 55 shifts of atoms at interfaces or defects (with the right sign in 50 of the 51 of 0.3 eV or more), 0.33 eV (12.1%) in 16 shifts between layers (with the right sign in 16 of the 16 of 0.3 eV or more) and 0.42 eV (42% of a typical shift of 1 eV) in 38 lines counted from another element's or from a metal's Fermi level. Our marks are 25% with nine right signs in ten for each of the first two groups, and 0.5 eV for the third. By those, the first misses. Without GeO₂'s values, whose miss led us to change Ge's PAW file, the first group was 0.29 eV (26.6%) off, and the first misses. 49 more measured values have no calculated one. A measured peak's assignment to a bonding is itself often inferred, and some were measured on another shell, as Ga's and Ge's 3d. Of the shifts in the first two groups, O's 12 were 0.50 eV (32.1%) off. As a test of the frozen core, HSE06's shifts between gas molecules were set against all-electron ΔSCF in PySCF: O 1s was, on average over 15 shifts, 0.02 eV (1%) off. Each value is one atom's, in one small model, and atoms of one bonding differ by a few tenths of an eV in a glass. The core is frozen but for the hole."], "members": [{"member": "a dangling bond on Si, backed by three O, with OH (built at H127), 4.5 Å into the amorphous SiO₂ from interface 2: O232, added, with bonds to one H and one Si", "HSE06": 531.67, "r²SCAN": 532.0, "PBEsol": 532.12}, {"member": "a dangling bond on Si, backed by two O and one Si, with OH (built at H123), 1.6 Å into the amorphous SiO₂ from interface 1: O232, added, with bonds to one H and one Si", "HSE06": 531.49, "r²SCAN": 531.81, "PBEsol": 531.94}], "agreement": {"margin": 0.1, "all methods": {"on_each_member's_sign": {"agree": 2, "disagree": 0}, "on_each_pair's_order": {"agree": 1, "disagree": 0}}, "r²SCAN against HSE06": {"on_each_member's_sign": {"agree": 2, "disagree": 0}, "on_each_pair's_order": {"agree": 1, "disagree": 0}, "mean_difference": 0.325, "mean_absolute_difference_as_percent_of_the_mean_size": 0.1, "mean_absolute_difference_in_changes_between_members_as_percent_of_their_mean_size": 5.6}, "PBEsol against HSE06": {"on_each_member's_sign": {"agree": 2, "disagree": 0}, "on_each_pair's_order": {"agree": 1, "disagree": 0}, "mean_difference": 0.45, "mean_absolute_difference_as_percent_of_the_mean_size": 0.1, "mean_absolute_difference_in_changes_between_members_as_percent_of_their_mean_size": 0.0}}}, {"quantity": "the change that the defect makes in an atom's Si 2p binding energy, in eV, with the defect in charge 0", "methods_and_checks": ["XPS binding energies by ΔSCF in VASP 6.6.1, with plane waves to 420 eV and PAW potentials, in the screened hybrid HSE06, the meta-GGA r²SCAN and the GGA PBEsol, each self-consistent. A binding energy is the total energy with one core electron taken from one atom, less the ground state's, with the atoms held. The valence electrons relax about the hole. The hole is spherical and has no spin, and the other core electrons are frozen, so there are no multiplets, spin–orbit splittings, satellites or widths. The structures were relaxed beforehand in our DFT code's HSE06. The runs have the one k-point (¼, ¼, ¼). The electron leaves the cell, and the hole's periodic images are removed by this study's own solution of Komsa and Pasquarello's model, with the layers' calculated optical permittivities. That leaves a lone hole at its nearest interface, with the thick layer on each side going on for ever, and with any layer of under 8.5 Å between them as it is. No layer has free carriers. The defect has the lowest form that a search found near its site, from starts that were built by rule or proposed by learned potentials. It's named as it was built, and its bonds show what it became. Only a few of the added and near atoms have a hole. Most near ones were picked for a bond to an added atom or for the largest change of their potential in our DFT code, so they aren't typical. Each charge has the spin that a search for lower electronic states found in our DFT code, and keeps it with the hole. Of the charges that stayed at the defect, those given are up to three that HSE06 has lowest as the Fermi level crosses the gap of Si, with the one at its top, and the neutral one of a bare O vacancy. None under −4 was tried, and those over +4 only for some impurities and added protons. The defect's own images are removed by that model too, with static permittivities, and its cell is lined up with the clean stack at the far atoms. Each binding energy is calculated as a difference from the same line in a gas, and put on an absolute scale by the measured Si 2p at 107.3 eV in SiH₄ (as given in Ozaki, arXiv:1607.05544, 2016). A shift uses no measured value. The valence edge of Si is its bulk's, at the layer's middle in the clean stack, in each functional's own bands, and a crystal's includes spin–orbit coupling. Its distance from this cell's last filled level is our DFT code's, with r²SCAN's for PBEsol. A measurement from the Fermi level is higher by that level's height over the edge. Against measurements, this study's HSE06 values (r²SCAN's at metals) were off on average by 0.32 eV (28.4%) in 55 shifts of atoms at interfaces or defects (with the right sign in 50 of the 51 of 0.3 eV or more), 0.33 eV (12.1%) in 16 shifts between layers (with the right sign in 16 of the 16 of 0.3 eV or more) and 0.42 eV (42% of a typical shift of 1 eV) in 38 lines counted from another element's or from a metal's Fermi level. Our marks are 25% with nine right signs in ten for each of the first two groups, and 0.5 eV for the third. By those, the first misses. Without GeO₂'s values, whose miss led us to change Ge's PAW file, the first group was 0.29 eV (26.6%) off, and the first misses. 49 more measured values have no calculated one. A measured peak's assignment to a bonding is itself often inferred, and some were measured on another shell, as Ga's and Ge's 3d. Of the shifts in the first two groups, Si's 36 were 0.20 eV (10.8%) off. As a test of the frozen core, HSE06's shifts between gas molecules were set against all-electron ΔSCF in PySCF: Si 2p was, on average over 5 shifts, 0.26 eV (12%) too large. Each value is one atom's, in one small model, and atoms of one bonding differ by a few tenths of an eV in a glass. The core is frozen but for the hole."], "members": [{"member": "a dangling bond on Si, backed by three O, with OH (built at H127), 4.5 Å into the amorphous SiO₂ from interface 2: Si126, bonded to the added O, with bonds to four O", "HSE06": 0.26, "r²SCAN": 0.26, "PBEsol": 0.22}, {"member": "a dangling bond on Si, backed by two O and one Si, with OH (built at H123), 1.6 Å into the amorphous SiO₂ from interface 1: Si122, bonded to the added O, with bonds to three O and one Si", "HSE06": 0.4, "r²SCAN": 0.4, "PBEsol": 0.37}], "agreement": {"margin": 0.1, "all methods": {"on_each_member's_sign": {"agree": 2, "disagree": 0}, "on_each_pair's_order": {"agree": 1, "disagree": 0}}, "r²SCAN against HSE06": {"on_each_member's_sign": {"agree": 2, "disagree": 0}, "on_each_pair's_order": {"agree": 1, "disagree": 0}, "mean_difference": 0.0, "mean_absolute_difference_as_percent_of_the_mean_size": 0.0, "mean_absolute_difference_in_changes_between_members_as_percent_of_their_mean_size": 0.0}, "PBEsol against HSE06": {"on_each_member's_sign": {"agree": 2, "disagree": 0}, "on_each_pair's_order": {"agree": 1, "disagree": 0}, "mean_difference": -0.035, "mean_absolute_difference_as_percent_of_the_mean_size": 10.6, "mean_absolute_difference_in_changes_between_members_as_percent_of_their_mean_size": 7.1}}}]}